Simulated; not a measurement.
{"step": "HI* → H* + I*", "face": "Mo₃Si(110)", "about": "Part of a network of reactions for the thermal atomic layer deposition of Mo3Si on itself. The slab was cut from the crystal at rev-vdW-DF2's lattice (a = 4.891 Å), and is 6.7 Å thick, with its lowest 44% of atoms held and Si outermost. In rev-vdW-DF2 it had the lowest surface energy of 15 endings of 5 low-index faces that aren't polar, each in its smallest cell, at chemical potentials midway between those of the film's equilibria with its two neighbouring solids. In rev-vdW-DF2's tests of this slab with Cl, CO and an adatom, a finer k-mesh than the energies' moved an energy of adsorption by up to 0.008 eV (0.5%), a wider cell (where the site was the same) by 0.005 eV (0.3%), and more held layers by 0.05 eV (3.1%), where the percentages are of those energies' mean size.", "method": "Plane-wave PAW DFT in our DFT code. rev-vdW-DF2 made the structures and vibrations, from starts that learned potentials proposed, and r²SCAN+rVV10, optB88-vdW and RPBE are single points on those structures. optB88-vdW is close kin to rev-vdW-DF2, so their agreement shows little, and RPBE has no dispersion, so it binds large fragments too weakly. A star marks what is adsorbed. Each fragment is alone in its cell on a clean face, where a film that grows is crowded and rough. Energies are electronic, with no zero-point energy unless they say so. The slab is Mo48Si24, with its lowest 32 atoms held, in a cell of 1.35 nm² by 22.5 Å, with a dipole correction. Its k-mesh is 2×2 shifted for structures and 3×3 shifted for energies, which are extrapolated from a Gaussian smearing of 0.2 eV. Each energy had a search for lower electronic states. rev-vdW-DF2's also tested for a magnet, and the other methods have spin only where it found one. Wavenumbers are with the slab held still, so by the reduced mass the stretch of a bond to one of its atoms is too low, by up to about half where that atom is much the lighter. Reactants and products are each at their lowest found, and apart, from runs that aren't among those timed here. Free molecules and solids were relaxed in rev-vdW-DF2 too, in cells and meshes of their own, and each method has one cutoff for them and the slab. Atoms count as bonded within 1.22 times the sum of their covalent radii plus 0.1 Å, and hollows of different stacking aren't told apart.", "search": "The learned potential PET-MAD began 18 scans and 40 guesses with the bonds half made, and refined the lowest, which it also tried at 24 other places. Another learned potential climbed from 32 copies of the lowest tops. DFT tried 3 of the lowest paths, and a lower one may exist. Moves between sites and conformers are taken to be faster than the step. One calculator jumped between all these structures, which is the likely cause of any warning on its trajectory's energy.", "known_errors": ["Against 15 barriers of small molecules on Ru, Rh, Ir and NiAl, derived from measurements (three are those of functionals that match molecular beams, one of them RPBE), the mean absolute error was 0.41 eV (46% of the mean size) in rev-vdW-DF2, 0.50 (55%) in r²SCAN+rVV10, 0.35 (39%) in optB88-vdW and 0.16 (18%) in RPBE. On average rev-vdW-DF2 put the 7 from the gas 0.56 eV (77%) too low, the 5 splittings on the surface 0.29 eV (31%) too low and the 3 recombinations 0.28 eV (22%) too high. In rev-vdW-DF2, 29 differences between them of over 0.2 eV (0.87 on average) were 58% off, and 86% had the right sign. So rev-vdW-DF2 missed our pass mark (0.2 eV and 25%, with differences under 50% off and 85% right in sign). RPBE met it. Trends between faces are barely tested. No measured case had a halogen, a precursor or a large ligand, or was on Mo or a silicide.", "A random 162 steps were searched again on PET-MAD alone, about three times as hard and from another seed. In rev-vdW-DF2 its top was over 0.1 eV lower (about 14% of a typical barrier) in 24, and that much higher in 11. Only 10 of the lower ones were converged saddles that lead to the products, and those were at most 0.5 eV lower.", "As a test of the program alone, VASP made r²SCAN+rVV10 single points on the same structures for 1099 steps of smaller fragments without spin. Its barriers differed from our DFT code's by a mean 0.004 eV (0.6% of their mean size), and by at most 0.03."], "outcome": "The top is a saddle that was converged on DFT's forces, with a negative curvature along its mode. DFT relaxations from its two sides gave the structures before and after it. Those could stop at 0.05 eV/Å, so either may be a shelf and no true minimum.", "top_above_the_reactants_eV": {"rev-vdW-DF2": 0.1, "r²SCAN+rVV10": 0.12, "optB88-vdW": 0.11, "RPBE": 0.12, "range": "0.02 eV, 18% of their mean size (0.02 eV without RPBE)"}, "top_above_the_free_molecule_eV": {"rev-vdW-DF2": -0.44, "r²SCAN+rVV10": -0.44, "optB88-vdW": -0.44, "RPBE": 0.1, "range": "0.54 eV, 152% of their mean size (0.00 eV without RPBE)", "signs": "differ, but only by RPBE's"}, "reaction_energy_eV": {"rev-vdW-DF2": -0.98, "r²SCAN+rVV10": -1.04, "optB88-vdW": -0.95, "RPBE": -0.89, "range": "0.15 eV, 16% of their mean size (0.09 eV without RPBE)", "signs": "agree"}, "rates": {"about": "By transition-state theory, at kT/h over the highest in free energy of the top and the two sides, with no tunnelling, diffusion or count of equivalent paths. Where two fragments meet, a constant is per site, and is to be multiplied by both coverages. The adsorbate's atoms vibrate harmonically on a rigid slab, with imaginary modes and those under 50 cm⁻¹ raised to that, which understates the entropy of what is loosely bound.", "°C": [200, 300, 400], "forward": {"rev-vdW-DF2_zero_point_change_to_the_top_eV": -0.05, "rev-vdW-DF2_prefactor_over_the_top_at_300_°C_per_s": "5.6e+12", "log10_rate_constant_per_s": {"rev-vdW-DF2": [12.2, 12.3, 12.4], "r²SCAN+rVV10": [11.9, 12.1, 12.2], "optB88-vdW": [12.1, 12.2, 12.3], "RPBE": [11.9, 12.1, 12.2], "range": [0.3, 0.2, 0.2], "range_without_RPBE": [0.3, 0.2, 0.2]}}, "backward": {"rev-vdW-DF2_zero_point_change_to_the_top_eV": -0.08, "rev-vdW-DF2_prefactor_over_the_top_at_300_°C_per_s": "2.1e+13", "log10_rate_constant_per_s": {"rev-vdW-DF2": [2.6, 4.5, 5.9], "r²SCAN+rVV10": [1.6, 3.7, 5.2], "optB88-vdW": [2.8, 4.7, 6.1], "RPBE": [3.2, 5.1, 6.4], "range": [1.6, 1.4, 1.2], "range_without_RPBE": [1.2, 1.0, 0.9]}}, "from_the_gas": {"about": "Of an ideal gas that is trapped at every collision, and then either leaves or takes this step, on 15 sites a nm².", "collisions_per_site_and_s_at_10_Pa": [7100.0, 6500.0, 6000.0], "log10_chance_per_collision": {"rev-vdW-DF2": [0.0, 0.0, 0.0], "r²SCAN+rVV10": [0.0, 0.0, 0.0], "optB88-vdW": [0.0, 0.0, 0.0], "RPBE": [-3.1, -2.9, -2.7], "range": [3.1, 2.9, 2.7], "range_without_RPBE": [0.0, 0.0, 0.0]}}}, "in_rev-vdW-DF2": {"apart": {"HI*": "I to 1 Mo", "H*": "H to 3 Mo", "I*": "I to 1 Mo and 1 Si"}, "along_the_path": {"before": {"eV_against_the_top_on_the_structures_mesh": -0.09, "parting_I1–H2_Å": 1.66, "bonded": "I to 1 Mo"}, "top": {"eV_against_the_top_on_the_structures_mesh": 0.0, "parting_I1–H2_Å": 1.72, "bonded": "I to 1 Mo"}, "after": {"eV_against_the_top_on_the_structures_mesh": -1.04, "parting_I1–H2_Å": 3.49, "bonded": "I to 1 Mo and 1 Si; H to 1 Si"}}, "at_the_top": {"bonds_to_the_slab_Å": {"I1–Mo(s)": [2.94]}, "own_bonds_Å": {"I1–H2": 1.72}, "bader_charge_e": -0.03, "bader_charges_e": {"I1": 0.02, "H2": -0.05}, "work_function_eV": {"clean": 4.7, "with_it": 4.54}, "d_band_centre_of_the_bonded_atoms_when_clean_eV": -0.28, "largest_move_of_a_slab_atom_Å": 0.11, "wavenumbers_cm-1": "461i 35 57 72 338 1439", "structure_Å": "I1 0.00 0.00 2.39; H2 1.46 -0.87 2.15; Mo(s) -0.33 -0.44 -0.50"}}, "notes": ["No barrier was sought between the gas and its adsorbed state."], "run_times": ["a search for a fragment's poses with the learned potential PET-MAD (74 atoms): 96 s on 16 vCPUs (AMD EPYC).", "a search for a step's saddles with the learned potential PET-MAD (74 atoms): 527 s on 16 vCPUs (AMD EPYC).", "rev-vdW-DF2 search for a saddle and its ends in our DFT code, with the learned potential PET-MAD choosing the steps, 2 runs (74 atoms): 108 to 575 s each on 16 vCPUs (AMD EPYC).", "rev-vdW-DF2 relaxation of a slab in our DFT code (72 atoms): 31 s on 16 vCPUs (AMD EPYC).", "rev-vdW-DF2 single point on a slab in our DFT code, with a search for lower electronic states, 3 runs (72 to 74 atoms): 19 to 259 s each on 16 vCPUs (AMD EPYC).", "r²SCAN+rVV10 single point on a slab in our DFT code, with a search for lower electronic states, 2 runs (72 to 74 atoms): 95 to 126 s each on 16 vCPUs (AMD EPYC).", "optB88-vdW single point on a slab in our DFT code, with a search for lower electronic states, 2 runs (72 to 74 atoms): 30 to 41 s each on 16 vCPUs (AMD EPYC).", "RPBE single point on a slab in our DFT code, with a search for lower electronic states, 2 runs (72 to 74 atoms): 27 to 39 s each on 16 vCPUs (AMD EPYC).", "searches for saddles and their ends with a learned potential, and not DFT (74 atoms): 24 s on one shared H100.", "rev-vdW-DF2 force constants of an adsorbate by finite differences in our DFT code (74 atoms): 202 s on 16 vCPUs (AMD EPYC)."]}